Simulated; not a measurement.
{"formula": "Eu2Mg17", "space_group": "P6_3/mmc", "property": "Mössbauer parameters", "of": {"nucleus": "151Eu"}, "method": {"name": "r²SCAN", "program": "dft", "known_error": "In our tests its isomer shifts missed 26 measured ones by 1.3 mm/s on average, of a range of 14."}, "notes": ["The parameters are for atoms at rest. Velocities are for the γ ray of 21.54 keV. The coupling is eQVzz, for the ground level's tabulated quadrupole moment Q of +903 mb (Stone, IAEA, INDC(NDS)-0833, 2021). A site's number counts its element's sites in the structure's order.", "The isomer shift is against EuF₃, from the density at the nucleus by a straight line that is fitted to the measured shifts of 26 sites. It spreads the shifts of Eu(II) about half as widely again as they are measured. For Eu(III) it has held only in oxides and a fluoride. Beside Cl and Br, r²SCAN left that ion partly divalent, and its shift 4 mm/s too low. We haven't compared this nucleus's calculated couplings with measured ones.", "Spin–orbit coupling is left out, which can move the gradients at and beside Eu. In our tests it moved some heavy elements' by next to nothing, and Bi's in Bi₂Se₃ by over half.", "The gradients are those of the magnetic state, whose order, uneven filling of the orbitals or slight distortion can give a site a gradient or an asymmetry that the structure's symmetry forbids.", "In a metal, Eu that is really trivalent or of intermediate valence can come out too nearly divalent, with a shift that is several mm/s too low.", "The remaining notes are on the crystal's structure and ground state.", "r²SCAN puts Eu's filled 4f levels too high, which narrows the gap of a compound of divalent Eu or closes it, and its volume can be 5% too small.", "r²SCAN can choose the wrong magnetic order in a metal."], "values": {"sites": {"Eu1": {"isomer_shift_mm_per_s": -10.4, "quadrupole_coupling_mm_per_s": 2.44, "Vzz_1e21_V_per_m2": 1.94, "asymmetry": 0, "Vzz_axis": "along c"}, "Eu2": {"isomer_shift_mm_per_s": -10.3, "quadrupole_coupling_mm_per_s": -2.17, "Vzz_1e21_V_per_m2": -1.73, "asymmetry": 0, "Vzz_axis": "along c (towards a neighbouring Mg)"}}, "mean_isomer_shift_mm_per_s": -10.3}, "structure": {"cell": {"a": 10.393, "c": 10.21}, "sites": [["Eu", "2b", 0, 0, 0.25], ["Eu", "2c", "1/3", "2/3", 0.25], ["Mg", "4f", "1/3", "2/3", 0.6012], ["Mg", "6g", 0.5, 0, 0], ["Mg", "12j", 0.3651, 0.0364, 0.25], ["Mg", "12k", 0.1648, 0.3296, 0.0211]], "relaxed_in": "r²SCAN", "starting_structure": "a calculated one from the Open Quantum Materials Database"}, "ground_state": {"method": "r²SCAN", "program": "dft", "energy_above_hull_meV_per_atom": 0, "magnetic_order": "ferrimagnetic"}, "notes_on_the_results": {"notes": ["At Eu2, a coarser mesh of k-points changes the quadrupole coupling by 0.30 mm/s.", "No hyperfine field is given, since in our tests at Eu and Gd its contact part was 3 to 8 times the whole measured field.", "The remaining notes are on the crystal's structure and ground state.", "Its opposed Eu moments are equal, as in an antiferromagnet, and it counts as ferrimagnetic only because no symmetry relates their sites."]}, "run_times": {"this_property": ["r²SCAN single point with electric field gradients, 2 runs (38 atoms, spin-polarised): 1.9 min (4×4×4 k-mesh) and 5.5 min (5×5×5 k-mesh) on 16 vCPUs (AMD EPYC)."]}}